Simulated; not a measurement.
{"formula": "Hf2PdPtSn2", "space_group": "Pm", "property": "Bader charges", "method": {"name": "r²SCAN, with Bader's analysis of the density", "program": "our DFT code", "known_error": "In our tests on over 100 crystals, our DFT code's and VASP's mean charges of an element differed by 0.01 e in the median, and by about 0.3 e at most, in perchlorates, where our DFT code's match a calculation with all the electrons."}, "notes": ["Sites are numbered by element in the order of the structure's list, and are given only where an element's atoms differ by 0.05 e or more.", "A Bader charge is not an oxidation state: in a salt it's usually smaller, and in an alloy it also counts how the atoms share the space.", "Our own script averages the atoms' charges, and gives any maximum of the density on a bond between two like atoms of a non-metal or metalloid to those atoms.", "The values leave out spin–orbit coupling.", "The remaining notes are on the crystal's structure and ground state.", "In an intermetallic compound, boride, carbide or silicide of a transition metal, the gap in r²SCAN can be too wide as well as too narrow."], "structure": {"cell": {"a": 7.759, "b": 4.479, "c": 14.855, "beta": 100.01}, "sites": [["Hf", "1a", 0, 0, 0], ["Hf", "1a", 0.2494, 0, 0.7495], ["Hf", "1a", 0.4985, 0, 0.4989], ["Hf", "1a", 0.7491, 0, 0.2496], ["Hf", "1b", 0.2476, 0.5, 0.2489], ["Hf", "1b", 0.4968, 0.5, 0.9987], ["Hf", "1b", 0.7471, 0.5, 0.7489], ["Hf", "1b", 0.9978, 0.5, 0.4989], ["Pd", "1a", 0.4358, 0, 0.3113], ["Pd", "1a", 0.6857, 0, 0.0618], ["Pd", "1a", 0.9357, 0, 0.8118], ["Pd", "1b", 0.9357, 0.5, 0.3115], ["Pt", "1a", 0.186, 0, 0.5619], ["Pt", "1b", 0.1862, 0.5, 0.062], ["Pt", "1b", 0.4358, 0.5, 0.8115], ["Pt", "1b", 0.6855, 0.5, 0.5617], ["Sn", "1a", 0.123, 0, 0.3729], ["Sn", "1a", 0.3764, 0, 0.1252], ["Sn", "1a", 0.6264, 0, 0.8754], ["Sn", "1a", 0.8739, 0, 0.6254], ["Sn", "1b", 0.1203, 0.5, 0.8734], ["Sn", "1b", 0.3728, 0.5, 0.6239], ["Sn", "1b", 0.6226, 0.5, 0.3727], ["Sn", "1b", 0.8708, 0.5, 0.1245]], "relaxed_in": "r²SCAN", "starting_structure": "a calculated one from the Open Quantum Materials Database"}, "values": {"mean_charges_e": {"Hf": 1.76, "Pd": -1.54, "Pt": -1.99, "Sn": 0.0}, "charges_of_unlike_sites_e": {"Hf1": 1.77, "Hf2": 1.79, "Hf3": 1.79, "Hf4": 1.71, "Hf5": 1.74, "Hf6": 1.76, "Hf7": 1.76, "Hf8": 1.79, "Sn1": -0.1, "Sn2": 0.01, "Sn3": 0.0, "Sn4": 0.1, "Sn5": 0.0, "Sn6": 0.21, "Sn7": -0.1, "Sn8": -0.09}, "mean_basin_volumes_Å3": {"Hf": 15.1, "Pd": 23.3, "Pt": 26.7, "Sn": 23.5}}, "ground_state": {"method": "r²SCAN", "program": "our DFT code", "energy_above_hull_meV_per_atom": 1, "magnetic_order": "none"}, "run_times": {"this_property": ["Our DFT code, r²SCAN single point with Bader charges (24 atoms, 84 k-points): 60 s on 16 vCPUs (AMD EPYC)."]}}